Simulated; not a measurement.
{"property": "how strain changes a hop's barrier", "host": "polar orthorhombic HfO2", "formula": "HfO2", "defect": "an interstitial vanadium", "symbol": "V_i", "method": "Plane-wave PAW DFT, in a supercell of 144 sites with one k-point away from Γ, Gaussian smearing of 0.01 eV and no symmetry, at 0 K and without vibrations, dispersion or spin–orbit coupling. The starts are the lowest form and the highest saddle of the lowest path for long-range travel that a search with elastic bands had found in r²SCAN, without strain and with an older build. r²SCAN relaxed the atoms to 0.005 eV/Å without strain, and to 0.01 at each strain of the series. The saddle, to twice those forces, came from a minimum-mode search that tested its curvature and order once but not its ends, and was mostly followed by relaxations across that mode and our own Newton steps along it. HSE06 and PBEsol each moved the atoms again, without strain. Each method has its own lattice and elastic constants, and its cutoff's middle is 570 eV in r²SCAN, 510 eV in HSE06 and 510 eV in PBEsol. Each relaxed cell was searched for lower electronic states, with an open shell's net spin held. A strained one starts from the unstrained structure and magnetic order, so another form may come lower under strain. Dipoles come from the stress less the perfect supercell's, averaged over the defect's own symmetry. Charged formation energies have Kumagai and Oba's correction, with r²SCAN's static permittivity and its slope in the strain. Their dipoles take the band edge's own slope, in place of the program's estimated offset. A barrier is a plain difference of energies.", "known_error": "This kind missed its check against measurements. The main methods missed five measured migration volumes, all small, by 93% of their mean size on average. Only one was in a host with a gap, germanium, where r²SCAN has the right sign but over twice the size. No saddle's anisotropy was checked. A migration volume can depend on the supercell's size, mostly in oxides and Ge. In r²SCAN a larger supercell changed 13 of 77 migration volumes by over 10% and 0.5 Å³, with a median of 19% among those. Ten of them were among the 32 in oxides, and two among the five in Ge.", "definitions": "Strain and stress are positive in tension. The conventional cell's a lies along x and its b in the plane of x and y, and tensors are listed as xx, yy, zz, yz, xz and xy. The elastic dipole is minus the formation energy's slope in the strain, with the atoms' chemical potentials fixed. The relaxation volume is that energy's slope in the pressure, where 1 Å³ is 6.24 meV/GPa. It's the crystal's change of volume at a fixed number of sites. An atom's listed neighbours are only its nearest, and may leave out bonds that are over about a tenth longer. A charged defect's values depend on where its electrons go, and have the Fermi level tied to the valence band's top unless they name the conduction band. Where a strain splits either edge, dipoles and slopes take its mean. The barrier is the saddle's energy over the lowest form's, which needn't lie beside it, and leaves out the defect's formation. The migration dipole is the saddle's less the mean over the lowest form's orientations, and a positive migration volume means that pressure raises the barrier. Under biaxial strain the crystal is a film on the named plane with a free face, and under uniaxial stress a bar along the named direction with free sides, both by linear elasticity.", "notes": ["In the search its energy depended noticeably on the supercell's size.", "This charge needn't be the stable one at a given Fermi level.", "Without strain, one such path runs only along one line, or any equivalent one, and the search found none as low that spreads further.", "All the methods share a supercell and k-point that needn't have the host's symmetry. Where an unpaired electron has nearly equal orbitals to choose from, that can pick one or turn the dipole."], "host_crystal": {"space_group": "Pca2_1", "a_b_c_Å": {"r²SCAN": [5.246, 5.03, 5.059], "HSE06": [5.245, 5.034, 5.061], "PBEsol": [5.228, 5.018, 5.042]}, "volume_per_atom_Å3": {"r²SCAN": 11.12, "HSE06": 11.14, "PBEsol": 11.02}, "bulk_modulus_GPa": {"r²SCAN": 223, "HSE06": 222, "PBEsol": 222}, "elastic_constants_in_r²SCAN_GPa": {"C11": 391, "C12": 149, "C13": 112, "C22": 419, "C23": 134, "C33": 411, "C44": 98, "C55": 94, "C66": 138}, "band_gap_eV": {"r²SCAN": 4.94, "HSE06": 6.09, "PBEsol": 4.34}, "gap_under_pressure_meV_per_GPa": {"r²SCAN": 11.1, "HSE06": 8.8, "PBEsol": 11.4}}, "lowest_form": {"charge": 2, "net_spin_μB": 3, "structure_in_r²SCAN": {"point_group_within_0.04_Å": "1", "in_words": "One V lies between the sites, with 6 O at 1.95 to 2.13 Å and 4 Hf at 2.56 to 2.79 Å. The host's other largest moves are O by 0.52 Å, Hf by 0.33 Å, O by 0.31 Å and Hf by 0.30 Å. The largest moments, in μB, are 2.16 on V and 0.14 on Hf.", "nearest_atoms_Å": ["V 0.00 0.00 0.00", "O 1.36 0.91 -1.06", "O -1.11 -1.32 0.96", "O -0.52 -1.26 -1.49", "O -0.09 1.39 1.50", "O -1.29 1.34 -0.87", "O 1.43 -1.28 0.91", "Hf -2.54 -0.25 -0.17", "Hf 0.46 2.65 -0.25", "Hf 0.81 -0.13 2.58", "Hf 0.39 -2.76 -0.18"]}, "Bader_charges_and_volumes_in_r²SCAN": "V +1.49 e and 7.8 Å³; the perfect host's Hf +2.74 e and 9.8 Å³; the perfect host's O -1.37 e and 11.8 Å³", "elastic_dipole_eV": {"r²SCAN": [35.8, 19.0, 20.9, 2.0, 3.7, 1.5], "HSE06": [36.8, 18.7, 21.3, 1.9, 3.9, 1.5], "PBEsol": [31.4, 17.0, 18.8, 1.8, 3.5, 1.6]}, "relaxation_volume_Å3": {"r²SCAN": 18.4, "HSE06": 19.0, "PBEsol": 16.2}, "relaxation_volume_with_the_Fermi_level_at_the_conduction_band_Å3": {"r²SCAN": 22.0, "HSE06": 21.8, "PBEsol": 19.9}}, "saddle": {"charge": 2, "net_spin_μB": 3, "structure_in_r²SCAN": {"point_group_within_0.04_Å": "1", "in_words": "One V lies between the sites, with 4 O at 1.91 to 2.04 Å and 2 Hf at 2.45 to 2.57 Å. The host's other largest moves are O by 0.56 Å, Hf by 0.53 Å, Hf by 0.49 Å and O by 0.49 Å. The largest moments, in μB, are 2.13 on V, 0.17 on Hf, 0.14 on Hf and 0.11 on O.", "nearest_atoms_Å": ["V 0.00 0.00 0.00", "O 0.99 1.41 0.83", "O -0.29 -1.85 -0.38", "O -1.73 0.43 0.71", "O -0.46 1.05 -1.69", "Hf -1.59 -0.76 -1.70", "Hf 2.04 -0.43 1.50"]}, "Bader_charges_and_volumes_in_r²SCAN": "V +1.44 e and 8.8 Å³", "elastic_dipole_eV": {"r²SCAN": [29.7, 15.1, 14.6, 10.8, 10.8, 3.7], "HSE06": [31.4, 15.7, 15.1, 10.3, 12.4, 3.3], "PBEsol": [27.1, 13.6, 14.2, 11.2, 7.9, 4.7]}, "relaxation_volume_Å3": {"r²SCAN": 14.5, "HSE06": 15.4, "PBEsol": 13.2}, "relaxation_volume_with_the_Fermi_level_at_the_conduction_band_Å3": {"r²SCAN": 18.1, "HSE06": 18.2, "PBEsol": 16.9}}, "hop": {"largest_moves_between_its_ends": "V by (-1.4, 0.0, 2.5) Å", "barrier_eV": {"r²SCAN": 2.96, "HSE06": 3.13, "PBEsol": 2.78}, "migration_dipole_eV": {"r²SCAN": [-6.1, -3.8, -6.3, 10.8, 10.8, 3.7], "HSE06": [-5.4, -3.1, -6.2, 10.3, 12.4, 3.3], "PBEsol": [-4.3, -3.4, -4.6, 11.2, 7.9, 4.7]}, "migration_volume_Å3": {"r²SCAN": -3.9, "HSE06": -3.6, "PBEsol": -3.0}, "slopes_of_the_barrier": {"meV_per_%_of_biaxial_strain": {"(0 0 1)": {"r²SCAN": 62, "HSE06": 49, "PBEsol": 47}}, "meV_per_%_of_strain_under_uniaxial_stress": {"[1 0 0]": {"r²SCAN": 38, "HSE06": 35, "PBEsol": 23}}}, "classical_rates_with_an_assumed_prefactor_of_1e13_per_s": {"at_400_°C": {"log10_of_hops_per_s": {"r²SCAN": -9.2, "HSE06": -10.4, "PBEsol": -7.8}, "factor_at_1_GPa_of_pressure": {"r²SCAN": 1.5, "HSE06": 1.5, "PBEsol": 1.4}, "range_of_the_methods_in_decades": 2.7}}}, "agreement_of_the_methods": "Each of the defect's volumes and slopes has 3 methods. Of the 7 that aren't close to zero, they agree on every sign, and their range is a median 15% of the largest size.", "series_in_r²SCAN": {"hydrostatic_pressure": {"volume_change_%": [-1.5, 0.0, 1.5], "pressure_GPa": [3.49, 0.0, -3.19], "lowest_form": {"mean_distance_from_V_to_its_6_nearest_O_Å": [2.027, 2.03, 2.035]}, "saddle": {"mean_distance_from_V_to_its_4_nearest_O_Å": [1.941, 1.945, 1.95]}, "barrier_eV": [2.888, 2.964, 3.053]}, "biaxial_strain_on_(0 0 1)": {"strain_%": [-2.0, -1.0, 0.0, 1.0, 2.0], "stress_GPa": [-10.48, -5.03, 0.0, 4.53, 8.4], "volume_change_per_unit_strain": 1.4, "lowest_form": {"mean_distance_from_V_to_its_6_nearest_O_Å": [2.027, 2.027, 2.03, 2.035, 2.041]}, "saddle": {"mean_distance_from_V_to_its_4_nearest_O_Å": [1.916, 1.929, 1.945, 1.967, 1.99]}, "barrier_eV": [2.87, 2.912, 2.964, 3.035, 3.116]}, "uniaxial_stress_along_[1 0 0]": {"strain_%": [-1.0, 0.0, 1.0], "stress_GPa": [-3.38, 0.0, 3.15], "volume_change_per_unit_strain": 0.52, "lowest_form": {"mean_distance_from_V_to_its_6_nearest_O_Å": [2.031, 2.03, 2.029]}, "saddle": {"mean_distance_from_V_to_its_4_nearest_O_Å": [1.937, 1.945, 1.956]}, "barrier_eV": [2.934, 2.964, 3.01]}}, "run_times": ["r²SCAN relaxation and search for lower states of the perfect supercell, in the DFT code (144 atoms): 171 s on 16 vCPUs (AMD EPYC).", "r²SCAN relaxation and search for lower states, in the DFT code (145 atoms): 321 s on 16 vCPUs (AMD EPYC).", "r²SCAN relaxations and searches for lower states under strain of the perfect supercell, in the DFT code, 3 runs (144 atoms): 252 to 462 s each on 16 vCPUs (AMD EPYC).", "r²SCAN relaxations and searches for lower states under strain, in the DFT code (145 atoms): 5,707 s on 16 vCPUs (Intel Xeon).", "r²SCAN saddle search and search for lower states, in the DFT code (145 atoms): 1,269 s on 16 vCPUs (AMD EPYC).", "r²SCAN saddle searches and searches for lower states under strain, in the DFT code (145 atoms): 10,395 s on 16 vCPUs (Intel Xeon).", "HSE06 relaxation and search for lower states of the perfect supercell, in the DFT code (144 atoms): 43 s on one H200.", "HSE06 relaxation and search for lower states, in the DFT code (145 atoms): 46 s on one H100.", "HSE06 saddle search and search for lower states, in the DFT code (145 atoms): 63 s on one H100.", "PBEsol relaxation and search for lower states of the perfect supercell, in the DFT code (144 atoms): 105 s on 8 vCPUs (AMD EPYC).", "PBEsol relaxation and search for lower states, in the DFT code (145 atoms): 287 s on 8 vCPUs (Intel Xeon).", "PBEsol saddle search and search for lower states, in the DFT code (145 atoms): 1,378 s on 8 vCPUs (Intel Xeon)."]}